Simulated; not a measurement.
{"formula": "Ti4O7", "space_group": "P1", "property": "a structure, formation energy and energy above competing phases from up to four learned potentials", "method": {"name": "a look by learned potentials, starting from the crystal as relaxed in r²SCAN+U (U = 1.4 eV on Ti)", "program": "UPET 0.3.1; MACE 0.3.16; ASE 3.30", "run_in": "the learned potential PET-OMATPES", "as_run": ["Learned potentials relaxed the crystal again, with its symmetry kept, so the structure and all values here come from their relaxations and not from DFT's. They give no moments and no gap. This is PET-OMATPES's structure."], "in_general": "Up to four learned potentials, and not DFT, relax the crystal, its elements and its likeliest competing phases: PET-MAD 1.6 and PET-OMATPES, which learned r²SCAN, and PET-OMat and MACE-MPA-0, which learned PBE. The first that suits it gives the values. None has dispersion or tells magnetic orders apart. For nine in ten dense, nonmagnetic crystals, volume was within 1% of r²SCAN's, and energy above competing phases within 25 meV per atom. ASE relaxes each structure, and our own scripts compare their energies. A gas is taken as a solid, with a fixed correction to r²SCAN's gas in the potentials that learned that functional."}, "notes": ["potential | learned from | space group | volume (Å³ per atom) | formation energy (eV per atom) | height above the lowest mixture (meV per atom)", "PET-OMATPES learned plain r²SCAN, with no Hubbard U and no fitted references, so its energies aren't on the scale of a ground state in r²SCAN+U.", "Fixed settings of the potentials' relaxations of a crystal and its competing phases, unless a run says otherwise: BFGS moves the atoms and the cell together, in steps of up to 0.15 Å, until the forces are under 0.003 eV/Å or ten energies in a row lie within 0.04 meV per atom. It stops after 300 steps, or fewer in a cell of over 20 atoms, and has then settled only if its energy moved by under 2 meV per atom in the last fifth of those steps."], "caution": "Some of these results are doubtful; see the notes after them.", "structure": {"cell": {"a": 5.651, "b": 6.948, "c": 7.138, "alpha": 63.92, "beta": 71.25, "gamma": 75.47}, "sites": [["Ti", "1a", 0, 0, 0], ["Ti", "1a", 0.0019, 0.9982, 0.5052], ["Ti", "1a", 0.4323, 0.7323, 0.3201], ["Ti", "1a", 0.4498, 0.7482, 0.8139], ["Ti", "1a", 0.5157, 0.2787, 0.6556], ["Ti", "1a", 0.5365, 0.2651, 0.1543], ["Ti", "1a", 0.8978, 0.4734, 0.6713], ["Ti", "1a", 0.9143, 0.467, 0.1715], ["O", "1a", 0.0903, 0.701, 0.4903], ["O", "1a", 0.1259, 0.8873, 0.7602], ["O", "1a", 0.176, 0.2583, 0.7915], ["O", "1a", 0.2561, 0.4642, 0.0498], ["O", "1a", 0.3323, 0.8284, 0.0657], ["O", "1a", 0.3738, 0.0242, 0.3201], ["O", "1a", 0.5115, 0.4273, 0.3369], ["O", "1a", 0.5412, 0.5962, 0.6147], ["O", "1a", 0.6303, 0.9782, 0.6531], ["O", "1a", 0.6876, 0.2038, 0.8976], ["O", "1a", 0.7431, 0.5399, 0.9384], ["O", "1a", 0.802, 0.7434, 0.1792], ["O", "1a", 0.8828, 0.1532, 0.2176], ["O", "1a", 0.9146, 0.3208, 0.4752]], "relaxed_in": "r²SCAN+U (U = 1.4 eV on Ti)", "starting_structure": "a measured one from the Crystallography Open Database"}, "values": {"volume_in_a_learned_potential_at_its_own_relaxed_structure_in_Å³_per_atom": 10.58, "formation_energy_in_a_learned_potential_at_its_own_relaxed_structures_in_eV_per_atom": -3.234, "energy_above_competing_phases_in_a_learned_potential_at_its_own_relaxed_structures_in_meV_per_atom": -1}, "notes_on_the_results": {"notes": ["Learned potentials relaxed the crystal again, with its symmetry kept, so the structure and all values here come from their relaxations and not from DFT's. They give no moments and no gap. This is PET-OMATPES's structure.", "Relaxed Ti₄O₇: space group P-1, 22 atoms in the primitive cell, 10.58 Å³ per atom, 4.33 g/cm³", "{\"group\": \"P-1\", \"cell\": {\"a\": 5.597, \"b\": 6.897, \"c\": 7.136, \"alpha\": 64.15, \"beta\": 71.17, \"gamma\": 75.57}, \"sites\": [[\"Ti\", \"2i\", 0.1809, 0.1007, 0.2595], [\"Ti\", \"2i\", 0.1908, 0.0947, 0.7587], [\"Ti\", \"2i\", 0.2787, 0.6275, 0.5918], [\"Ti\", \"2i\", 0.2825, 0.6355, 0.088], [\"O\", \"2i\", 0.0255, 0.1713, 0.5205], [\"O\", \"2i\", 0.0812, 0.3864, 0.7619], [\"O\", \"2i\", 0.1767, 0.7756, 0.799], [\"O\", \"2i\", 0.2047, 0.9461, 0.0681], [\"O\", \"2i\", 0.3547, 0.341, 0.0845], [\"O\", \"2i\", 0.4001, 0.53, 0.347], [\"O\", \"2i\", 0.4616, 0.8971, 0.3697]]}", "The crystal began in space group P1 with 22 atoms in the primitive cell, and ended within 0.03 Å of this higher symmetry.", "Neighbours: Ti1, Ti2, Ti3 and Ti4 have 6 O at 1.86 to 2.18 Å [TiO₆ octahedron, uneven bonds, angles 76 to 106°]. O1, O3 and O4 have 4 Ti at 2.00 to 2.18 Å. O2, O5, O6 and O7 have 3 Ti at 1.86 to 2.09 Å. The shortest Ti–Ti distance is 2.81 Å.", "PET-OMATPES | r²SCAN | P-1 | 10.58 | −3.234 | −1", "PET-OMat | PBE | P-1 | 10.82 | −2.967 | 11", "MACE-MPA-0 | PBE | P-1 | 10.81 | −2.907 | 5", "Each potential's energies are on its own scale. It relaxed the elements too, and the listed phases that were likeliest to compete: 16 compounds of other formulas. In PET-OMATPES the energy above these competing phases is −1 meV per atom, which is the height above the mixture.", "PET-MAD is left out, since it learned from calculations without spin. Given the above, the following numbers count as no result, and can be far off. PET-MAD gave a volume of 10.47 Å³ per atom, a formation energy of −3.277 eV per atom and a height of 1 meV per atom above the lowest mixture.", "In PET-OMATPES, the lowest mixture is 85% Ti₅O₉ (space group P-1) and 15% Ti₂O₃ (from the Materials Project, space group R-3c), by atoms. In PET-OMat, it is 52% Ti₆O₁₁ (from the Materials Project, space group C2/m) and 48% Ti₃O₅ (from the Materials Project, space group C2/m), by atoms. In MACE-MPA-0, it is 73% Ti₃O₅ (from the Materials Project, space group Cmcm) and 27% TiO₂ (from the Materials Project, space group C2/m), by atoms. In PET-MAD, it is 85% Ti₅O₉ (space group P-1) and 15% Ti₂O₃ (from OQMD, space group Immm), by atoms.", "Relaxing the crystal took 15 steps in PET-OMATPES (from PET-MAD's result), 20 steps in PET-OMat and 18 steps in MACE-MPA-0."]}, "run_times": {"this_calculation": ["The learned potentials MACE-MPA-0, PET-MAD, PET-OMat and PET-OMATPES, relaxation in each, 21 runs: from 27 s (6 atoms) to 66 s (44 atoms) on 4 vCPUs (AMD EPYC), summing to 15 min."]}}